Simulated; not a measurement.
{"formula": "Nb2C", "space_group": "Pnma", "property": "formation and cohesive energy", "units": {"formation energy": "eV per atom", "cohesive energy": "eV per atom"}, "notes": ["These energies are for 0 K, without zero-point motion, and without spin–orbit coupling unless their method names it.", "The starting structure is a calculated one from the Materials Project, with 12 atoms in the primitive cell.", "This is the form with its C ordered in Pnma. Other orderings have been reported.", "A method without structure_from relaxed the crystal itself. Its time sums all of its runs on this crystal, with any search of magnetic orders. A method with structure_from starts from that ground state, whose runs its time leaves out, and so does one with relaxed_again_from, which then relaxes the crystal by its own method. Runs on elements and free atoms, which many crystals share, are mostly left out too. Machines differ, so like runs' times can differ severalfold. K-points are counted before symmetry."], "calculated": {"learned potentials": [{"method": "MACE-MPA-0 (a learned potential that was trained on PBE), at its own relaxed structure and not DFT's", "program": "UPET 0.3.1; MACE 0.3.16; ASE 3.30", "values": {"formation energy": -0.477}, "vCPU_hours": 0.31, "longest_run": "The learned potentials MACE-MPA-0, PET-MAD, PET-OMat and PET-OMATPES, relaxation in each (33 atoms): 38 s on 4 vCPUs (AMD EPYC)", "time_is_shared_with": ["PET-MAD", "PET-OMATPES", "PET-OMat"]}, {"method": "PET-MAD (a learned potential that was trained on r²SCAN), at its own relaxed structure and not DFT's", "program": "UPET 0.3.1; MACE 0.3.16; ASE 3.30", "values": {"formation energy": -0.586}, "vCPU_hours": 0.31, "longest_run": "The learned potentials MACE-MPA-0, PET-MAD, PET-OMat and PET-OMATPES, relaxation in each (33 atoms): 38 s on 4 vCPUs (AMD EPYC)", "time_is_shared_with": ["PET-OMATPES", "PET-OMat", "MACE-MPA-0"]}, {"method": "PET-OMat (a learned potential that was trained on PBE), at its own relaxed structure and not DFT's", "program": "UPET 0.3.1; MACE 0.3.16; ASE 3.30", "values": {"formation energy": -0.469}, "vCPU_hours": 0.31, "longest_run": "The learned potentials MACE-MPA-0, PET-MAD, PET-OMat and PET-OMATPES, relaxation in each (33 atoms): 38 s on 4 vCPUs (AMD EPYC)", "time_is_shared_with": ["PET-MAD", "PET-OMATPES", "MACE-MPA-0"]}, {"method": "PET-OMATPES (a learned potential that was trained on r²SCAN), at its own relaxed structure and not DFT's", "program": "UPET 0.3.1; MACE 0.3.16; ASE 3.30", "values": {"formation energy": -0.526}, "vCPU_hours": 0.31, "longest_run": "The learned potentials MACE-MPA-0, PET-MAD, PET-OMat and PET-OMATPES, relaxation in each (33 atoms): 38 s on 4 vCPUs (AMD EPYC)", "time_is_shared_with": ["PET-MAD", "PET-OMat", "MACE-MPA-0"]}], "the local density approximation": [{"method": "LDA", "program": "our DFT code", "notes": ["Its PAW files were made for PBE, and in tests two programs' LDA formation energies typically differed by 0.01 eV per atom, and by 0.02 in oxides."], "values": {"formation energy": -0.548}, "vCPU_hours": 0.33, "longest_run": "Our DFT code, LDA relaxation (12 atoms, 240 k-points, 5 steps): 24 s on 16 vCPUs (AMD EPYC)"}], "GGAs": [{"method": "BLYP", "program": "our DFT code", "values": {"formation energy": -0.451}, "vCPU_hours": 0.28, "longest_run": "Our DFT code, BLYP single point (12 atoms, 462 k-points): 22 s on 4 vCPUs (Intel Xeon)"}, {"method": "PBE", "program": "VASP 6.6.1", "values": {"formation energy": -0.518}}, {"method": "PBE", "program": "our DFT code", "values": {"formation energy": -0.517}, "vCPU_hours": 0.27, "longest_run": "Our DFT code, PBE single point with band energies (12 atoms, 264 k-points, bands at 759 k-points): 21 s on 16 vCPUs (AMD EPYC)"}, {"method": "PBEsol", "program": "our DFT code", "values": {"formation energy": -0.557}, "vCPU_hours": 0.29, "longest_run": "Our DFT code, PBEsol single point (12 atoms, 576 k-points): 22 s on 4 vCPUs (Intel Xeon)"}, {"method": "PBEsol", "program": "VASP 6.6.1", "values": {"formation energy": -0.559}}, {"method": "revPBE", "program": "our DFT code", "values": {"formation energy": -0.503}, "vCPU_hours": 0.29, "longest_run": "Our DFT code, revPBE single point (12 atoms, 504 k-points): 20 s on 4 vCPUs (Intel Xeon)"}, {"method": "RPBE", "program": "our DFT code", "values": {"formation energy": -0.498}, "vCPU_hours": 0.29, "longest_run": "Our DFT code, RPBE single point with band energies (12 atoms, 264 k-points, bands at 751 k-points): 21 s on 16 vCPUs (Intel Xeon)"}], "GGAs with dispersion forces": [{"method": "BEEF-vdW", "program": "VASP 6.6.1", "values": {"formation energy": -0.496}}, {"method": "optB86b-vdW", "program": "VASP 6.6.1", "values": {"formation energy": -0.554}}, {"method": "optB88-vdW", "program": "VASP 6.6.1", "values": {"formation energy": -0.532}}, {"method": "PBE+D3", "program": "our DFT code", "values": {"formation energy": -0.522}, "vCPU_hours": 0.28, "longest_run": "Our DFT code, PBE+D3 single point (12 atoms, 560 k-points): 23 s on 4 vCPUs (Intel Xeon)"}, {"method": "rev-vdW-DF2", "program": "VASP 6.6.1", "values": {"formation energy": -0.55}}, {"method": "revPBE+D3", "program": "our DFT code", "values": {"formation energy": -0.522}, "vCPU_hours": 0.43, "longest_run": "Our DFT code, revPBE+D3 single point with band energies (12 atoms, 288 k-points, bands at 773 k-points): 36 s on 16 vCPUs (Intel Xeon)"}, {"method": "rVV10", "program": "VASP 6.6.1", "values": {"formation energy": -0.455}}, {"method": "vdW-DF-cx", "program": "VASP 6.6.1", "values": {"formation energy": -0.571}}, {"method": "vdW-DF2", "program": "VASP 6.6.1", "values": {"formation energy": -0.405}}, {"method": "vdW-DF3-opt2", "program": "VASP 6.6.1", "values": {"formation energy": -0.553}}, {"method": "BEEF-vdW, with its ensemble's spread", "program": "VASP 6.6.1", "relaxed_again_from": "r²SCAN", "uncertainty_of_the_calculation": {"formation energy": 0.14}, "values": {"formation energy": -0.496}}], "meta-GGAs": [{"method": "LAK", "program": "VASP 6.6.1", "values": {"formation energy": -0.576}}, {"method": "MS2", "program": "VASP 6.6.1", "values": {"formation energy": -0.524}}, {"method": "OFR2", "program": "VASP 6.6.1", "notes": ["In our tests this functional took one or more elements, which it isn't run on, to energies that seem too low by over 0.1 eV per atom. A compound could do the same."], "values": {"formation energy": -0.603}}, {"method": "revTPSS", "program": "VASP 6.6.1", "notes": ["In our tests this functional took one or more elements, which it isn't run on, to energies that seem too low by over 0.1 eV per atom. A compound could do the same."], "values": {"formation energy": -0.582}}, {"method": "r²SCAN", "program": "our DFT code", "values": {"formation energy": -0.591, "cohesive energy": 7.42}, "vCPU_hours": 0.16, "longest_run": "Our DFT code, r²SCAN single point (12 atoms, 480 k-points): 18 s on 4 vCPUs (AMD EPYC)"}, {"method": "r²SCAN", "program": "VASP 6.6.1", "values": {"formation energy": -0.592, "cohesive energy": 7.4}}, {"method": "r²SCAN", "program": "ABINIT 10.8.3", "values": {"formation energy": -0.588}}, {"method": "r²SCAN+D3", "program": "our DFT code", "values": {"formation energy": -0.592}, "vCPU_hours": 0.23, "longest_run": "Our DFT code, r²SCAN+D3 single point (12 atoms, 216 k-points, spin-polarised, light settings): 23 s on 4 vCPUs (Intel Xeon)"}, {"method": "r²SCAN+D4", "program": "our DFT code", "values": {"formation energy": -0.604}, "vCPU_hours": 0.18, "longest_run": "Our DFT code, r²SCAN+D4 single point (12 atoms, 216 k-points, spin-polarised, light settings): 22 s on 4 vCPUs (Intel Xeon)"}, {"method": "r²SCAN+rVV10", "program": "our DFT code", "values": {"formation energy": -0.605, "cohesive energy": 7.69}, "vCPU_hours": 0.26, "longest_run": "Our DFT code, r²SCAN+rVV10 single point (12 atoms, 64 k-points, spin-polarised): 21 s on 4 vCPUs (Intel Xeon)"}, {"method": "r²SCAN-L", "program": "VASP 6.6.1", "notes": ["In our tests this functional took one or more elements, which it isn't run on, to energies that seem too low by over 0.1 eV per atom. A compound could do the same."], "values": {"formation energy": -0.55}}, {"method": "SCAN", "program": "VASP 6.6.1", "values": {"formation energy": -0.569}}], "hybrid functionals": [{"method": "B3LYP", "program": "our DFT code", "values": {"formation energy": -0.595}, "vCPU_hours": 3.6, "longest_run": "Our DFT code, B3LYP relaxation (12 atoms, 80 k-points, 6 steps): 7.4 min on 16 vCPUs (AMD EPYC)"}, {"method": "HSE06", "program": "our DFT code", "values": {"formation energy": -0.664}, "vCPU_hours": 4.6, "longest_run": "Our DFT code, HSE06 relaxation (12 atoms, 80 k-points, 7 steps): 9.2 min on 16 vCPUs (Intel Xeon)"}, {"method": "HSE06", "program": "VASP 6.6.1", "values": {"formation energy": -0.66}}, {"method": "HSE06+D3", "program": "our DFT code", "values": {"formation energy": -0.659}, "vCPU_hours": 3.5, "longest_run": "Our DFT code, HSE06+D3 relaxation (12 atoms, 80 k-points, 7 steps): 7.2 min on 16 vCPUs (Intel Xeon)"}, {"method": "HSEsol", "program": "our DFT code", "values": {"formation energy": -0.686}, "vCPU_hours": 2.9, "longest_run": "Our DFT code, HSEsol relaxation (12 atoms, 80 k-points, 6 steps): 6.8 min on 16 vCPUs (Intel Xeon)"}, {"method": "PBE0", "program": "our DFT code", "values": {"formation energy": -0.692}, "vCPU_hours": 5.9, "longest_run": "Our DFT code, PBE0 relaxation (12 atoms, 80 k-points, 7 steps): 14 min on 16 vCPUs (Intel Xeon)"}, {"method": "r²SCAN0", "program": "our DFT code", "values": {"formation energy": -0.727}, "vCPU_hours": 6.8, "longest_run": "Our DFT code, r²SCAN0 relaxation (12 atoms, 80 k-points, 7 steps): 16 min on 16 vCPUs (Intel Xeon)"}, {"method": "r²SCANh", "program": "our DFT code", "values": {"formation energy": -0.645}, "vCPU_hours": 2.2, "longest_run": "Our DFT code, r²SCANh relaxation (12 atoms, 80 k-points, 5 steps): 3.3 min on 16 vCPUs (AMD EPYC)"}], "the RPA": [{"method": "RPA", "program": "VASP 6.6.1", "structure_from": "r²SCAN", "uncertainty_of_the_calculation": {"formation energy": 0.03, "cohesive energy": 0.18}, "notes": ["The RPA's orbitals, r²SCAN's and not PBEsol's, were chosen here partly because they matched measured energies and volumes slightly better, in tests that may have included this crystal."], "values": {"formation energy": -0.6, "cohesive energy": 7.61}}]}, "without_a_value": [{"methods": ["AM05 in VASP"], "why": "It ran, and gave no value of this that we count. Its report says: Elemental C couldn't be calculated in AM05, so there is no formation energy."}, {"methods": ["AFQMC on cohesion, on r²SCAN in our DFT code"], "why": "Our set-up doesn't run it: As it's set up here, AFQMC walks closed shells at one k-point, so it takes only an insulator without moments, and this crystal isn't one."}, {"methods": ["diffusion Monte Carlo on cohesion, on r²SCAN in our DFT code"], "why": "Our set-up doesn't run it: As it's set up here, diffusion Monte Carlo takes only an insulator without moments, and this crystal isn't one."}]}